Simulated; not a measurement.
{"formula": "Rb6Au2OF", "space_group": "R-3m", "property": "relaxed structure and formation energy", "method": {"name": "r²SCAN+rVV10", "program": "our DFT code"}, "notes": ["A learned potential took the relaxation's first steps, and DFT finished it. No distortion of lower symmetry was looked for, except any that an order of spins or orbitals brings, so the crystal may be unstable against one.", "The values with spin–orbit coupling rest on a further run, with no atom moved. All the others leave it out. In our tests on six compounds, our DFT code and VASP differed by 0.01 eV per atom on average in the coupling's effect on the formation energy.", "The hull is built from a list of measured and predicted phases of these elements, in the same method. Most of those were relaxed by a learned potential and then loosely by DFT, which in a few left the potential's cell as it was.", "In our tests the cohesive energies of 22 transition metals missed by 0.4 eV per atom on average, and a compound carries its elements' errors in proportion.", "The states at the Fermi level are averaged over about 0.1 eV.", "A label such as Rb1 counts that element's sites, in the structure's order.", "The formation energy is relative to bcc Rb, fcc Au, O₂ molecules and F₂ molecules.", "Our list of phases has no other structure of this formula, so none was compared."], "structure": {"cell": {"a": 7.596, "c": 38.626}, "sites": [["Rb", "18h", 0.1617, 0.8383, 0.459], ["Rb", "18h", 0.1638, 0.8362, 0.0403], ["Au", "6c", 0, 0, 0.1252], ["Au", "6c", 0, 0, 0.2931], ["O", "3a", 0, 0, 0], ["O", "3b", 0, 0, 0.5], ["F", "6c", 0, 0, 0.4143]], "relaxed_in": "r²SCAN+rVV10", "before_relaxation": {"source": "a calculated one from the Alexandria database", "space_group": "R-3m", "cell": {"a": 7.889, "c": 39.914}, "sites": [["Rb", "18h", 0.1577, 0.8423, 0.459], ["Rb", "18h", 0.1626, 0.8374, 0.0397], ["Au", "6c", 0, 0, 0.1247], ["Au", "6c", 0, 0, 0.2927], ["O", "3a", 0, 0, 0], ["O", "3b", 0, 0, 0.5], ["F", "6c", 0, 0, 0.4128]]}}, "values": {"formation_energy_eV_per_atom": -1.011, "energy_above_hull_meV_per_atom": 18, "cohesive_energy_eV_per_atom": 2.65, "band_gap_eV": 0.0, "states_at_fermi_level_per_eV_per_atom": 0.39, "unenhanced_sommerfeld_coefficient_mJ_per_K2_per_mol_of_atoms": 0.91, "density_g_per_cm3": 4.86, "volume_Å3_per_atom": 32.17, "magnetic_order": "none", "formation_energy_with_spin_orbit_eV_per_atom": -0.991, "band_gap_with_spin_orbit_eV": 0.0, "states_at_fermi_level_with_spin_orbit_per_eV_per_atom": 0.41, "dimensions_of_bonding": 3, "is_polar": false, "nearest_neighbours_Å": {"Rb–O": 2.65, "Rb–F": 2.73, "Rb–Au": 3.8}, "neighbours": {"Rb1 and Rb2": "1 O at 2.65 to 2.66 Å, 1 F at 2.73 to 2.74 Å (O–Rb–F 76 to 179°), 8 Rb at 3.68 to 3.95 Å and 4 Au at 3.80 to 4.00 Å", "Au1 and Au2": "12 Rb at 3.80 to 4.00 Å", "O1 and O2": "6 Rb at 2.65 to 2.66 Å [ORb₆ octahedron]", "F": "6 Rb (3 at 2.73 and 3 at 2.74 Å) [FRb₆ octahedron, angles 85 to 93°]"}, "lowest_mixture_of_other_formulas": [{"formula": "Rb5Au3", "space_group": "P4/ncc", "share_of_atoms": 0.32, "formation_energy_eV_per_atom": -0.208, "structure_is_from": "Alexandria"}, {"formula": "Rb2O", "space_group": "Fm-3m", "share_of_atoms": 0.3, "formation_energy_eV_per_atom": -1.123, "structure_is_from": "the Materials Project"}, {"formula": "RbF", "space_group": "Fm-3m", "share_of_atoms": 0.2, "formation_energy_eV_per_atom": -2.916, "structure_is_from": "the Materials Project"}, {"formula": "Rb5Au4", "space_group": "C2/m", "share_of_atoms": 0.18, "formation_energy_eV_per_atom": -0.237, "structure_is_from": "OQMD"}], "energy_above_that_mixture_meV_per_atom": 18}, "notes_on_the_results": {"notes": ["No lower state came from starting with parallel or opposed spins."], "on_the_method": {"known_error": "On compounds with a large volume per atom in our tests, it missed measured formation enthalpies by 0.06 eV per atom and volumes by 1.7% on average. Its competing phases and elements may have used any of our builds. Put on one zero, their energies agreed within 0.13 meV per atom in nine of ten, but about one magnetic run in fifty ended in another state."}}, "run_times": {"relaxation_and_ground_state": ["The learned potential PET-MAD, first guess at the structure, which DFT may not use (20 atoms): 14 s on 4 vCPUs (Intel Xeon).", "Our DFT code, r²SCAN+rVV10 single point (20 atoms, 16 k-points, spin-polarised): 24 s on 4 vCPUs (Intel Xeon).", "Our DFT code, r²SCAN+rVV10 single point, 10 runs: from 6 s (20 atoms, 64 k-points, spin-polarised, light settings) to 32 s (40 atoms, 49 k-points, spin-polarised, light settings) on 16 vCPUs, summing to 2.8 min.", "Our DFT code, r²SCAN+rVV10 relaxation (20 atoms, 64 k-points, 4 steps): 7 s on 16 vCPUs (AMD EPYC).", "Our DFT code, r²SCAN+rVV10 single point with band energies (20 atoms, 81 k-points, bands at 48 k-points): 21 s on 16 vCPUs (Intel Xeon).", "Our DFT code, r²SCAN+rVV10 single point with density of states (20 atoms, 32 k-points, 256-point k-mesh for the density of states): 17 s on 16 vCPUs (Intel Xeon).", "Our DFT code, r²SCAN+rVV10+SOC single point with density of states (20 atoms, 32 k-points, 256-point k-mesh for the density of states): 22 s on 16 vCPUs (AMD EPYC).", "Together these used 64 vCPU-minutes."]}}